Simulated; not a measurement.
{"material": "amorphous Lu₀.₈Sc₀.₂O₁.₅ on GaN", "family": "amorphous insulators on GaN and silicon carbide", "design": {"channel": "GaN", "host": "Lu", "guest": "Sc", "share": 0.2, "nitrogen": 0}, "what": "one cell of amorphous Lu₀.₈Sc₀.₂O₁.₅", "formula": "Lu32Sc8O60", "method": "Quenched from the melt with the learned potential PET-MAD, which also gave the vibrations, and relaxed with its cell in r²SCAN (our DFT code). The gap with vibrations is from one snapshot, so its difference from the gap at rest is noisy. A gap is at Γ. It passes over one filled level for every 20 anions, and up to as many empty ones that are spread over fewer than ten atoms. The optical permittivity is from r²SCAN in VASP.", "check_against_measurements": {"summary": "Barriers for holes were compared with 18 photoemission values from three groups, mostly of simple oxides on GaN. A change of insulator within one group's values was 0.63 eV off, against 1.03 eV for predicting no change, but among the metal oxides alone it was hardly better than predicting no change. Barriers for electrons failed the same check (1.6 eV off, no better than no change), and oxynitrides, the interface's own dipole and the other properties are unchecked.", "properties": {"barrier for holes": {"bar": "missed, with an error in a change of 0.63 eV, where 0.5 was allowed and predicting no change gives 1.03", "least_change_taken_as_resolved": "0.65 eV"}}, "failed": {"barrier for electrons": "an error in a change of 1.63 eV, against a bar of 0.50 and 1.60 for predicting no change"}}, "known_limit": "Against 12 measured cases on GaN and SiC, ten of this method's conduction edges were within about 0.8 eV, as often high as low. MgO's was about 3 eV too low, and that of an oxide of Al and Ti 1.5 eV too high. So a change in the barrier for electrons between insulators was no better than predicting none.", "caveats": ["By our own rule, a cell is partly crystallised if its cations' strongest Bragg peak is over half a perfect crystal's. Glassy ones have 0.15 to 0.4 of it, and some lie between.", "The hybrid's gaps of these glasses can miss those of real films by about 2 eV either way. Silica's is 9.9 eV against a measured 8.9 (Afanas'ev and Stesmans, 2000), and MgO's barriers on GaN are 2.3 eV for holes and 0.1 for electrons, against a measured 1.2 and 2.8 (Supardan and colleagues, 2019)."], "quench_ps": 13.8, "partly_crystallised": false, "density_g_cm3": 8.177, "optical_permittivity_zz": 3.694, "gap_ev": {"r2scan": 4.08, "hse06": 5.272, "dielectric_dependent_pbe0": 6.198, "dielectric_dependent_pbe0_with_vibrations": 5.854}, "cations": {"Lu": {"anions_around": 6.0, "median_bond_angstrom": 2.227}, "Sc": {"anions_around": 5.625, "median_bond_angstrom": 2.113}}, "largest_force_left_ev_angstrom": 0.018, "structure_from_learned_potential": {"lattice_angstrom": [[11.152, 0.0, 0.0], [0.0, 11.152, 0.0], [0.0, 0.0, 11.152]], "sites_fractional": [["Lu", 0.396, 0.4033, 0.1477], ["Lu", 0.535, 0.9481, 0.0675], ["Lu", 0.4828, 0.1582, 0.2933], ["Lu", 0.5539, 0.8899, 0.7926], ["Lu", 0.5842, 0.5947, 0.8913], ["O", 0.9244, 0.8963, 0.379], ["O", 0.8782, 0.1589, 0.0441], ["Lu", 0.7806, 0.2156, 0.4527], ["O", 0.4444, 0.8143, 0.6384], ["O", 0.9077, 0.139, 0.5766], ["O", 0.4602, 0.5559, 0.5125], ["O", 0.7845, 0.3688, 0.3393], ["O", 0.1198, 0.9447, 0.5095], ["Lu", 0.8219, 0.9773, 0.0057], ["O", 0.2132, 0.9029, 0.7343], ["O", 0.352, 0.2734, 0.7349], ["O", 0.1338, 0.2074, 0.4742], ["O", 0.6807, 0.8836, 0.9303], ["Lu", 0.8892, 0.5257, 0.4002], ["O", 0.2758, 0.777, 0.4302], ["Sc", 0.666, 0.2261, 0.0397], ["O", 0.1165, 0.1326, 0.7363], ["Lu", 0.2192, 0.1169, 0.1297], ["O", 0.2083, 0.7259, 0.9464], ["Lu", 0.3665, 0.679, 0.0616], ["O", 0.7482, 0.885, 0.1598], ["Lu", 0.2774, 0.588, 0.457], ["Lu", 0.8386, 0.7377, 0.8287], ["O", 0.4368, 0.9935, 0.9071], ["O", 0.4673, 0.8035, 0.1641], ["O", 0.0078, 0.6982, 0.2026], ["O", 0.0252, 0.4347, 0.2874], ["O", 0.9007, 0.0187, 0.8234], ["Sc", 0.3037, 0.4504, 0.6877], ["O", 0.5405, 0.3789, 0.2783], ["Lu", 0.8329, 0.7195, 0.1345], ["Lu", 0.3357, 0.8793, 0.2759], ["Sc", 0.8506, 0.4498, 0.9299], ["O", 0.5171, 0.5519, 0.0804], ["O", 0.868, 0.1286, 0.3095], ["Lu", 0.7524, 0.9487, 0.3333], ["O", 0.6598, 0.0033, 0.6783], ["O", 0.9793, 0.7662, 0.6995], ["O", 0.7133, 0.5432, 0.5322], ["O", 0.9122, 0.2928, 0.8042], ["Lu", 0.2998, 0.742, 0.785], ["Lu", 0.6664, 0.4877, 0.1868], ["Lu", 0.0375, 0.0659, 0.374], ["O", 0.2537, 0.3969, 0.5213], ["O", 0.9367, 0.4349, 0.5701], ["Lu", 0.9139, 0.2859, 0.1957], ["O", 0.6434, 0.0957, 0.4043], ["O", 0.3165, 0.2549, 0.2435], ["Lu", 0.0318, 0.9538, 0.6799], ["O", 0.3877, 0.0341, 0.1689], ["O", 0.0536, 0.6291, 0.47], ["O", 0.6906, 0.3001, 0.6097], ["O", 0.7673, 0.6145, 0.2769], ["O", 0.501, 0.3052, 0.0153], ["Lu", 0.7757, 0.143, 0.7334], ["Lu", 0.5205, 0.3151, 0.8264], ["Sc", 0.1243, 0.5568, 0.1796], ["O", 0.4565, 0.7396, 0.8978], ["O", 0.3807, 0.0484, 0.6503], ["O", 0.1476, 0.9532, 0.2409], ["O", 0.9297, 0.8191, 0.9899], ["Lu", 0.1092, 0.8344, 0.0636], ["Lu", 0.5431, 0.9999, 0.5327], ["Lu", 0.0787, 0.7921, 0.3679], ["Sc", 0.2915, 0.9077, 0.5605], ["O", 0.6634, 0.7091, 0.7432], ["O", 0.1317, 0.4323, 0.7461], ["O", 0.6532, 0.1754, 0.874], ["O", 0.2601, 0.4934, 0.2897], ["O", 0.6213, 0.1008, 0.1529], ["O", 0.2597, 0.505, 0.0551], ["O", 0.7686, 0.3713, 0.0811], ["O", 0.4727, 0.2453, 0.4745], ["O", 0.1927, 0.2352, 0.9705], ["Lu", 0.0182, 0.1537, 0.9075], ["Lu", 0.2853, 0.0724, 0.8223], ["Lu", 0.59, 0.6976, 0.56], ["Sc", 0.1753, 0.332, 0.3422], ["O", 0.6831, 0.4342, 0.83], ["O", 0.085, 0.2043, 0.2342], ["O", 0.7666, 0.6125, 0.9874], ["O", 0.4368, 0.4959, 0.8036], ["O", 0.2295, 0.7274, 0.1908], ["O", 0.629, 0.8476, 0.4491], ["Lu", 0.3157, 0.2004, 0.5556], ["Lu", 0.5699, 0.4078, 0.4673], ["O", 0.006, 0.451, 0.0335], ["Lu", 0.0385, 0.2824, 0.6374], ["Sc", 0.0406, 0.5951, 0.6543], ["Lu", 0.1561, 0.4128, 0.9326], ["Sc", 0.7819, 0.4507, 0.6707], ["O", 0.1401, 0.0085, 0.9808], ["O", 0.8966, 0.5571, 0.7819], ["O", 0.2297, 0.6221, 0.6532], ["O", 0.3799, 0.0124, 0.4176]]}, "structure_after_r2scan": {"lattice_angstrom": [[11.121, -0.026, 0.027], [-0.026, 11.252, -0.135], [0.027, -0.135, 11.229]], "sites_fractional": [["Lu", 0.3805, 0.3893, 0.1188], ["Lu", 0.5229, 0.9505, 0.0612], ["Lu", 0.4882, 0.1584, 0.2883], ["Lu", 0.5573, 0.8832, 0.7914], ["Lu", 0.5811, 0.5942, 0.8779], ["O", 0.9254, 0.8999, 0.4], ["O", 0.8926, 0.1456, 0.0652], ["Lu", 0.7626, 0.2078, 0.4746], ["O", 0.4492, 0.8179, 0.6289], ["O", 0.91, 0.1383, 0.5895], ["O", 0.4778, 0.5796, 0.4559], ["O", 0.7718, 0.3554, 0.3638], ["O", 0.1204, 0.9492, 0.5181], ["Lu", 0.8166, 0.9759, 0.0199], ["O", 0.2214, 0.9138, 0.7308], ["O", 0.3554, 0.2729, 0.7238], ["O", 0.1438, 0.2157, 0.4887], ["O", 0.6735, 0.8906, 0.9363], ["Lu", 0.8842, 0.5184, 0.4042], ["O", 0.2711, 0.7817, 0.4286], ["Sc", 0.6428, 0.236, 0.0398], ["O", 0.1158, 0.1306, 0.7508], ["Lu", 0.2111, 0.1182, 0.1435], ["O", 0.2029, 0.7351, 0.9385], ["Lu", 0.3548, 0.6772, 0.0503], ["O", 0.7533, 0.8785, 0.1703], ["Lu", 0.2906, 0.5914, 0.4483], ["Lu", 0.8463, 0.736, 0.8328], ["O", 0.4346, 0.9895, 0.898], ["O", 0.4576, 0.8046, 0.1529], ["O", 0.0007, 0.6973, 0.2222], ["O", 0.0134, 0.4295, 0.287], ["O", 0.9034, 0.0107, 0.8355], ["Sc", 0.3088, 0.4498, 0.6832], ["O", 0.5454, 0.3668, 0.2317], ["Lu", 0.8334, 0.713, 0.1431], ["Lu", 0.3285, 0.8796, 0.2719], ["Sc", 0.851, 0.4486, 0.9362], ["O", 0.4975, 0.5458, 0.0557], ["O", 0.8626, 0.1243, 0.3322], ["Lu", 0.7588, 0.9459, 0.3413], ["O", 0.6583, 0.9999, 0.6763], ["O", 0.9903, 0.7654, 0.7109], ["O", 0.7139, 0.5364, 0.5347], ["O", 0.9505, 0.3094, 0.8469], ["Lu", 0.2933, 0.7507, 0.7777], ["Lu", 0.6564, 0.5003, 0.148], ["Lu", 0.0369, 0.0699, 0.3924], ["O", 0.2785, 0.4049, 0.5126], ["O", 0.9374, 0.4273, 0.5779], ["Lu", 0.8998, 0.2709, 0.2151], ["O", 0.6353, 0.0835, 0.4045], ["O", 0.3158, 0.2582, 0.251], ["Lu", 0.0364, 0.9534, 0.6897], ["O", 0.3825, 0.0365, 0.1701], ["O", 0.0389, 0.6289, 0.478], ["O", 0.7003, 0.2845, 0.6477], ["O", 0.7551, 0.5951, 0.2749], ["O", 0.4853, 0.3007, 0.9825], ["Lu", 0.7788, 0.1237, 0.7425], ["Lu", 0.5425, 0.3107, 0.7943], ["Sc", 0.1125, 0.557, 0.1772], ["O", 0.45, 0.7348, 0.8846], ["O", 0.3878, 0.0566, 0.6418], ["O", 0.143, 0.9545, 0.2495], ["O", 0.9252, 0.8137, 0.9993], ["Lu", 0.1062, 0.8372, 0.0657], ["Lu", 0.5432, 0.982, 0.5303], ["Lu", 0.0725, 0.7903, 0.3799], ["Sc", 0.2913, 0.9163, 0.5558], ["O", 0.67, 0.7124, 0.7445], ["O", 0.1378, 0.4359, 0.7412], ["O", 0.6653, 0.1771, 0.8797], ["O", 0.2473, 0.4959, 0.2856], ["O", 0.6185, 0.1008, 0.1445], ["O", 0.2472, 0.505, 0.0444], ["O", 0.77, 0.3636, 0.082], ["O", 0.5004, 0.2681, 0.4621], ["O", 0.1858, 0.2476, 0.9953], ["Lu", 0.0248, 0.1451, 0.9254], ["Lu", 0.2981, 0.0855, 0.8105], ["Lu", 0.5954, 0.6946, 0.5563], ["Sc", 0.1727, 0.3382, 0.3465], ["O", 0.6912, 0.4352, 0.8366], ["O", 0.079, 0.2038, 0.2547], ["O", 0.7507, 0.6084, 0.999], ["O", 0.4669, 0.4913, 0.7597], ["O", 0.2227, 0.7294, 0.1838], ["O", 0.6421, 0.8378, 0.4517], ["Lu", 0.3375, 0.2094, 0.5382], ["Lu", 0.5838, 0.4265, 0.4167], ["O", 0.9979, 0.4945, 0.0373], ["Lu", 0.0424, 0.2772, 0.6498], ["Sc", 0.0434, 0.5912, 0.6553], ["Lu", 0.1279, 0.4115, 0.9284], ["Sc", 0.7815, 0.4509, 0.6735], ["O", 0.1438, 0.0078, 0.9936], ["O", 0.8972, 0.5577, 0.7844], ["O", 0.2374, 0.6214, 0.6459], ["O", 0.3808, 0.0198, 0.416]]}, "run_times": ["r²SCAN and HSE06 on the channel's crystal in our DFT code (4 atoms): 11 s on 16 vCPUs (Intel Xeon).", "melt, quench and vibrations of the glass with PET-MAD, 6 runs (100 atoms): 2,195 to 3,966 s each on 4 vCPUs (AMD EPYC).", "r²SCAN relaxation of the glass in our DFT code, 6 runs (100 atoms): 201 to 616 s each on 16 vCPUs (AMD EPYC, Intel Xeon).", "levels of the glass in our DFT code, once with HSE06 and twice with dielectric-dependent PBE0, 6 runs (100 atoms): 675 to 823 s each on 16 vCPUs (Intel Xeon).", "melt and quench of the insulator on the channel with PET-MAD, 10 runs (277 atoms): 797 to 1,746 s each on 16 vCPUs (AMD EPYC, Intel Xeon).", "r²SCAN relaxation of the stack in our DFT code, 10 runs (367 atoms): 353 to 829 s each on 16 vCPUs (AMD EPYC, Intel Xeon)."]}